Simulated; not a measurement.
{"formula": "Mg3CuSn", "space_group": "Pmma", "property": "orbital make-up of the electronic states", "method": {"name": "r²SCAN, with Löwdin's projections of the states", "program": "our DFT code", "known_error": "In our tests on 61 crystals, our DFT code and VASP agreed within 0.05 eV on a centre and 1 point on a share nine times in ten, but another choice of orbitals often changes a share by 10 to 60% of itself, and typically moves a centre by 0.1 eV, or by 0.3 for an early metal's d and 0.7 for a metal's p."}, "notes": ["Our DFT code projects the states on free atoms' orbitals, made orthogonal by Löwdin's method, and our own script averages over energy, so counts and shares are approximate.", "A shell's centre is the mean energy of the middle 80% of its filled states, over all its element's atoms, and its marks are the means around their 10% and 90% points. Its count includes its share of the bonds, so a formally empty shell has one too.", "Energies are from the Fermi level, and states are counted down to −12 eV, or −17 for Sn 5s and Sn 5p. A shell may have gaps between its marks, so its centre is a mean and needn't be a level. Weight in a distant band can pull a mark far out, and the centre too.", "Densities of states are of both spins, and are converged to about 5%, except beside narrow peaks and in dips. Those at the Fermi level are averaged over about 0.1 eV, so beside a steep edge they take in its tail.", "These states are calculated without spin–orbit coupling, which would split Sn 5p."], "caution": "Some of these results are doubtful; see the notes after them.", "values": {"filled_shells": {"Cu 3d": {"electrons_per_atom": 9.9, "centre_eV": -3.3, "lower_mark_eV": -3.7, "upper_mark_eV": -2.8}, "Sn 5s": {"electrons_per_atom": 1.8, "centre_eV": -7.42, "lower_mark_eV": -9.8, "upper_mark_eV": -2.4}, "Sn 5p": {"electrons_per_atom": 3.7, "centre_eV": -3.07, "lower_mark_eV": -6.5, "upper_mark_eV": -0.8}}, "states_at_the_fermi_level_per_eV_per_atom": 0.33, "mean_states_per_eV_per_atom_in_ranges_from_the_fermi_level": {"−1.5 to 0 eV": 0.34, "−0.3 to 0 eV": 0.34, "0 to 0.3 eV": 0.35, "0 to 1.5 eV": 0.37}, "shares_at_the_fermi_level_percent": {"Sn 5p": 26, "Sn 5s": 4, "Cu 3d": 3, "the rest": 67}, "states_at_the_fermi_level_per_eV_per_atom_of_its_element": {"Cu 3d": 0.05, "Sn 5s": 0.067, "Sn 5p": 0.42}}, "structure": {"cell": {"a": 8.727, "b": 3.063, "c": 7.642}, "sites": [["Mg", "2e", 0.25, 0, 0.0612], ["Mg", "4i", 0.0469, 0, 0.7122], ["Cu", "2b", 0, 0.5, 0], ["Sn", "2f", 0.25, 0.5, 0.4411]], "relaxed_in": "r²SCAN", "starting_structure": "a calculated one from the Alexandria database"}, "ground_state": {"method": "r²SCAN", "program": "our DFT code", "energy_above_hull_meV_per_atom": 172, "magnetic_order": "none"}, "notes_on_the_results": {"notes": ["Within 1.5 eV of the Fermi level the density of states, per eV and atom and averaged over about 0.1 eV, is highest (0.41) at +1.05 eV. Within 1.5 eV of the Fermi level it is lowest (0.30) at −0.55 eV.", "The rest of the states lies in shells that aren't named, such as most elements' outer s, or in no orbital, as between the atoms. At the Fermi level it is so large that the named shells are a poor description. Most metals' empty p shells aren't projected on, so their neighbours' counts and shares take in part of that weight."]}, "run_times": {"this_property": ["Our DFT code, r²SCAN single point with density of states (10 atoms, 240 k-points, 1,512-point k-mesh for the density of states): 65 s on 16 vCPUs (Intel Xeon)."]}}